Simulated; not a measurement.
{"formula": "V5Fe6Ni", "space_group": "Immm", "property": "orbital make-up of the electronic states", "method": {"name": "r²SCAN, with Löwdin's projections of the states", "program": "our DFT code", "known_error": "In our tests on 61 crystals, our DFT code and VASP agreed within 0.05 eV on a centre and 1 point on a share nine times in ten, but another choice of orbitals often changes a share by 10 to 60% of itself, and typically moves a centre by 0.1 eV, or by 0.3 for an early metal's d and 0.7 for a metal's p."}, "notes": ["Our DFT code projects the states on free atoms' orbitals, made orthogonal by Löwdin's method, and our own script averages over energy, so counts and shares are approximate.", "A shell's centre is the mean energy of the middle 80% of its filled states, over all its element's atoms, and its marks are the means around their 10% and 90% points. Its count includes its share of the bonds, so a formally empty shell has one too.", "Energies are from the Fermi level, and states are counted down to −12 eV, or −17 for V 3d. A shell may have gaps between its marks, so its centre is a mean and needn't be a level. Weight in a distant band can pull a mark far out, and the centre too.", "Densities of states are of both spins, and are converged to about 5%, except beside narrow peaks and in dips. Those at the Fermi level are averaged over about 0.1 eV, so beside a steep edge they take in its tail.", "The rest of the states lies in shells that aren't named, such as most elements' outer s, or in no orbital, as between the atoms. Most metals' empty p shells aren't projected on, so their neighbours' counts and shares take in part of that weight.", "The remaining notes are on the crystal's structure and ground state.", "r²SCAN puts the magnetic metals Cr, Fe and Co too low in energy beside many of their compounds, so one that has been made can seem unstable, most of all where that element is among its competing phases.", "r²SCAN can give a metal moments that are too large, or that the real one lacks, and can choose the wrong order."], "structure": {"cell": {"a": 4.112, "b": 5.852, "c": 12.392}, "sites": [["V", "2a", 0, 0, 0], ["V", "4i", 0, 0, 0.3408], ["V", "4j", 0.5, 0, 0.1686], ["Fe", "4h", 0, 0.2565, 0.5], ["Fe", "8l", 0, 0.2479, 0.1681], ["Ni", "2d", 0.5, 0, 0.5]], "relaxed_in": "r²SCAN", "starting_structure": "a calculated one from the Alexandria database"}, "values": {"filled_shells": {"V 3d": {"electrons_per_atom": 3.9, "centre_eV": -2.45, "lower_mark_eV": -4.4, "upper_mark_eV": -0.7}, "Fe 3d": {"electrons_per_atom": 6.7, "centre_eV": -3.12, "lower_mark_eV": -4.6, "upper_mark_eV": -1.2}, "Ni 3d": {"electrons_per_atom": 8.8, "centre_eV": -2.32, "lower_mark_eV": -4.0, "upper_mark_eV": -0.9}}, "states_at_the_fermi_level_per_eV_per_atom": 0.9, "mean_states_per_eV_per_atom_in_ranges_from_the_fermi_level": {"−1.5 to 0 eV": 0.76, "−0.3 to 0 eV": 0.87, "0 to 0.3 eV": 0.95, "0 to 1.5 eV": 1.33}, "shares_at_the_fermi_level_percent": {"Fe 3d": 44, "V 3d": 31, "Ni 3d": 13, "the rest": 11}, "states_at_the_fermi_level_per_eV_per_atom_of_its_element": {"V 3d": 0.68, "Fe 3d": 0.8, "Ni 3d": 1.4}}, "ground_state": {"method": "r²SCAN", "program": "our DFT code", "energy_above_hull_meV_per_atom": 100, "magnetic_order": "ferrimagnetic"}, "notes_on_the_results": {"notes": ["Within 1.5 eV of the Fermi level the density of states, per eV and atom and averaged over about 0.1 eV, is highest (1.81) at the upper end of that range. Within 1.5 eV of the Fermi level it is lowest (0.50) at −0.45 eV."]}, "run_times": {"this_property": ["Our DFT code, r²SCAN single point with density of states (12 atoms, 9×9×9 k-mesh, 17×17×17 k-mesh for the density of states, spin-polarised): 3.1 min on 16 vCPUs (AMD EPYC)."]}}